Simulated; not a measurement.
{"formula": "Na6PdCl8", "space_group": "Fm-3m", "property": "band gap", "method": {"name": "HSE06, without phonons or spin–orbit coupling", "program": "dft", "known_error": "In our one test on a magnet of a 4d or 5d metal HSE06's gap was about 2 eV wider than the measured one, and in 44 magnetic insulators of 3d metals it missed by 0.7 eV on average."}, "notes": ["Whether the gap is direct is judged in the zone of the magnetic cell, which is twice as large as the crystal's primitive cell and folds its bands.", "Excitations within a partly filled d shell can absorb light far below this gap.", "The remaining notes are on the crystal's structure and ground state.", "r²SCAN can choose the wrong magnetic order, or give one to a crystal that really has none."], "structure": {"cell": {"a": 11.149}, "sites": [["Na", "24d", 0, 0.25, 0.25], ["Pd", "4a", 0, 0, 0], ["Cl", "8c", 0.25, 0.25, 0.25], ["Cl", "24e", 0.2296, 0, 0]], "relaxed_in": "r²SCAN", "starting_structure": "a calculated one from the Alexandria database"}, "values": {"band_gap_eV": 2.59, "gap_type": "indirect", "least_direct_gap_eV": 2.68}, "ground_state": {"method": "r²SCAN", "program": "dft", "energy_above_hull_meV_per_atom": 15, "band_gap_eV": 1.4, "magnetic_order": "antiferromagnetic"}, "run_times": {"this_property": ["HSE06 single point with band energies (30 atoms, 18 k-points, bands at 4 k-points, spin-polarised): 52 s on 32 vCPUs (Intel Xeon)."]}}